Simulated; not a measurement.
{"formula": "KPbAcO3", "space_group": "P2_1/m", "property": "refractive index and optical absorption", "method": {"name": "r²SCAN+rVV10 by independent particles, moved to HSE06's gap, without excitons, local fields, phonons or spin–orbit coupling", "program": "dft", "known_error": "In our tests on 54 crystals with direct gaps over 1.2 eV, it missed the refractive index measured below the gap by 3% on average, while Abbe numbers were about a quarter too high, and absorption near the edge was often only half the measured."}, "notes": ["If p, d or f levels of Pb form a band edge, spin–orbit coupling mixes them, which can shrink the spread between polarisations.", "The onsets share the error of HSE06's gap. In our tests on 56 compounds of Tl, Pb or Bi, HSE06 without spin–orbit coupling missed the measured gap by 0.5 eV on average, and was usually too wide.", "Coordinates of k are in the reciprocal axes of the conventional cell.", "The remaining notes are on the crystal's structure and ground state.", "The gap in r²SCAN+rVV10 is typically 20 to 30% too narrow, by our tests.", "With spin–orbit coupling a gap in r²SCAN+rVV10 is usually too narrow, so it needn't be nearer the real one than the gap without."], "caution": "Some of these results are doubtful; see the notes after them.", "values": {"refractive_index_at_long_wavelengths": 2.06, "electronic_permittivity": 4.24, "refractive_index_at_589_nm": 2.13, "refractive_index_at_589_nm_by_polarisation": {"at 14° from a": 2.06, "at 10° from c": 2.16, "along b": 2.18}, "birefringence_at_long_wavelengths": 0.101, "birefringence_at_589_nm": 0.113, "abbe_number": 19, "onset_of_direct_absorption_at_1_per_μm_eV": 3.35, "onset_above_band_gap_eV": 0.22, "onset_of_direct_absorption_at_10_per_μm_eV": 4.37, "direct_absorption_at_589_nm_per_μm": 0, "efficiency_of_an_ideal_solar_cell_0.5_μm_thick_by_direct_absorption_percent": 1.7}, "structure": {"cell": {"a": 7.059, "b": 3.748, "c": 9.088, "beta": 94.38}, "sites": [["K", "2e", 0.1043, 0.25, 0.303], ["Pb", "2e", 0.7413, 0.25, 0.0195], ["Ac", "2e", 0.4021, 0.25, 0.6626], ["O", "2e", 0.1447, 0.25, 0.8335], ["O", "2e", 0.4949, 0.25, 0.162], ["O", "2e", 0.6914, 0.25, 0.5114]], "relaxed_in": "r²SCAN+rVV10", "starting_structure": "a calculated one from the Alexandria database"}, "ground_state": {"method": "r²SCAN+rVV10", "program": "dft", "energy_above_hull_meV_per_atom": 103, "magnetic_order": "none"}, "notes_on_the_results": {"notes": ["Every transition is moved up by 0.69 eV, which makes the least direct gap 3.29 eV, as in HSE06. The band gap in HSE06 is 3.13 eV, and without phonons nothing is absorbed between the two.", "The transition across r²SCAN+rVV10's least direct gap, at the zone-boundary point k = (0, 0, 0.5), is allowed: its Kane energy 2|p|²/m is 1.27 eV, as a mean over polarisations. That is summed over the 2 transitions within about 0.03 eV of the lowest.", "Some polarisation reaches 1 per μm at 3.29 eV, and at 3.99 eV all of them do, a spread of 0.70 eV. The first polarisation lies at 4° from c and the last along b, 90° apart.", "Up to 10 eV, the mean ε₂, smoothed by 0.1 eV, has peaks of 5.0 at 5.5 eV and 5.1 at 6.4 eV.", "Sunlight (AM1.5G) offers 1.3 mA/cm² above the band gap of 3.13 eV, of which a film 500 nm thick on a mirror, with no reflection at its front, absorbs 0.7 by direct transitions. With only the radiative loss of a perfect absorber with that gap, a film's efficiency would be 1.7%.", "Spin–orbit coupling, which is left out, narrows the least direct gap by 0.13 eV, and may move the onsets by as much."]}, "run_times": {"this_property": ["HSE06 single point with band energies (12 atoms, 36 k-points, bands at 7 k-points): 28 s on 16 vCPUs (Intel Xeon).", "r²SCAN+rVV10 single point with independent-particle optics, 2 runs (12 atoms, 72 k-points): 63 s (1 k-point for the optics, 47 empty bands) and 10 min (71 empty bands, k·p interpolation between the k-points) on 4 vCPUs (Intel Xeon).", "Together these used 52 vCPU-minutes."]}}